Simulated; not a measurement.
{"formula": "Cu5Zn2Ga2", "space_group": "C2/m", "property": "relaxed structure and formation energy", "method": {"name": "r²SCAN", "program": "dft", "known_error": "On alloys and other crystals with few anions or none in our tests, it missed measured formation enthalpies by 0.05 eV per atom and volumes by 1.5% on average."}, "notes": ["A learned potential took the relaxation's first steps, and DFT finished it. No distortion of lower symmetry was looked for, except any that an order of spins or orbitals brings, so the crystal may be unstable against one.", "The hull is built from a list of measured and predicted phases of these elements, in the same method. Most of those were relaxed by a learned potential and then loosely by DFT, which in a few left the potential's cell as it was.", "In our tests the cohesive energies of 22 transition metals missed by 0.4 eV per atom on average, and a compound carries its elements' errors in proportion.", "The states at the Fermi level are averaged over about 0.1 eV.", "A label such as Cu1 counts that element's sites, in the structure's order.", "The formation energy is relative to fcc Cu, hcp Zn and α-Ga.", "Our list of phases has no other structure of this formula, so none was compared."], "structure": {"cell": {"a": 12.305, "b": 4.056, "c": 4.969, "beta": 107.27}, "sites": [["Cu", "2a", 0, 0, 0], ["Cu", "4i", 0.2073, 0, 0.2888], ["Cu", "4i", 0.3893, 0, 0.066], ["Zn", "4i", 0.4146, 0, 0.6005], ["Ga", "4i", 0.1715, 0, 0.7576]], "relaxed_in": "r²SCAN", "before_relaxation": {"source": "a calculated one from the Alexandria database", "space_group": "C2/m", "cell": {"a": 12.386, "b": 4.125, "c": 5.073, "beta": 107.82}, "sites": [["Cu", "2a", 0, 0, 0], ["Cu", "4i", 0.208, 0, 0.2842], ["Cu", "4i", 0.3865, 0, 0.0649], ["Zn", "4i", 0.4153, 0, 0.6062], ["Ga", "4i", 0.1653, 0, 0.7446]]}}, "values": {"formation_energy_eV_per_atom": -0.075, "energy_above_hull_meV_per_atom": 45, "cohesive_energy_eV_per_atom": 3.2, "band_gap_eV": 0.0, "states_at_fermi_level_per_eV_per_atom": 0.25, "unenhanced_sommerfeld_coefficient_mJ_per_K2_per_mol_of_atoms": 0.59, "density_g_per_cm3": 8.25, "volume_Å3_per_atom": 13.16, "magnetic_order": "none", "dimensions_of_bonding": 3, "is_polar": false, "nearest_neighbours_Å": {"Cu–Ga": 2.41, "Cu–Zn": 2.42, "Cu–Cu": 2.52}, "neighbours": {"Cu1": "6 Cu (4 at 2.52 and 2 at 2.53 Å), 2 Ga at 2.72 Å and 4 Zn at 2.81 Å", "Cu2": "4 Ga (1 at 2.50, 1 at 2.54 and 2 at 2.57 Å), 6 Cu at 2.53 to 2.88 Å and 3 Zn (1 at 2.56 and 2 at 2.67 Å)", "Cu3": "3 Ga (2 at 2.41 and 1 at 2.66 Å), 3 Zn (1 at 2.42, 1 at 2.49 and 1 at 2.58 Å) and 5 Cu (2 at 2.52, 2 at 2.72 and 1 at 2.78 Å)", "Zn": "8 Cu at 2.42 to 2.81 Å, 1 Zn at 2.58 Å and 2 Ga at 2.70 Å", "Ga": "8 Cu at 2.41 to 2.72 Å and 2 Zn at 2.70 Å"}, "shortest_distances_of_other_pairs_Å": {"Ga–Ga": 3.3}, "lowest_mixture_of_other_formulas": [{"formula": "Cu9Ga4", "space_group": "P-43m", "share_of_atoms": 0.549, "formation_energy_eV_per_atom": -0.118, "structure_is_from": "the Materials Project"}, {"formula": "Cu5Zn8", "space_group": "I-43m", "share_of_atoms": 0.318, "formation_energy_eV_per_atom": -0.126, "structure_is_from": "the Materials Project"}, {"formula": "Cu2ZnGa2", "space_group": "P-3m1", "share_of_atoms": 0.133, "formation_energy_eV_per_atom": -0.12, "structure_is_by_analogy": true}], "energy_above_that_mixture_meV_per_atom": 45}, "notes_on_the_results": {"notes": ["No lower state came from starting with parallel spins."]}, "run_times": {"relaxation_and_ground_state": ["The learned potential PET-MAD, first guess at the structure, which DFT may not use (9 atoms): 10 s on 4 vCPUs (AMD EPYC).", "r²SCAN single point, 2 runs (9 atoms): 10 s (315 k-points, light settings) and 31 s (100 k-points, spin-polarised) on 4 vCPUs.", "r²SCAN single point, 3 runs (9 atoms): from 10 s (315 k-points, spin-polarised, light settings) to 16 s (800 k-points) on 16 vCPUs (AMD EPYC), summing to 40 s.", "r²SCAN relaxation (9 atoms, 360 k-points, 7 steps): 86 s on 16 vCPUs (AMD EPYC).", "r²SCAN single point with band energies (9 atoms, 392 k-points, bands at 524 k-points): 23 s on 16 vCPUs (AMD EPYC).", "Together these used 43 vCPU-minutes."]}}